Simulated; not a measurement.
{"formula": "CuPtSe4", "space_group": "C2/m", "property": "relaxed structure and formation energy", "method": {"name": "r²SCAN+rVV10", "program": "dft", "known_error": "On layered crystals in our tests, it missed measured formation enthalpies by 0.08 eV per atom and volumes by 1.9% on average. Its competing phases and elements may have used any of our builds. Put on one zero, their energies agreed within 0.13 meV per atom in nine of ten, but about one magnetic run in fifty ended in another state."}, "notes": ["A learned potential took the relaxation's first steps, and DFT finished it. No distortion of lower symmetry was looked for, except any that an order of spins or orbitals brings, so the crystal may be unstable against one.", "The values with spin–orbit coupling rest on a further run, with no atom moved. All the others leave it out.", "The hull is built from a list of measured and predicted phases of these elements, in the same method. Most of those were relaxed by a learned potential and then loosely by DFT, which in a few left the potential's cell as it was.", "In our tests the cohesive energies of 22 transition metals missed by 0.4 eV per atom on average, and a compound carries its elements' errors in proportion.", "The states at the Fermi level are averaged over about 0.1 eV.", "A label such as Se1 counts that element's sites, in the structure's order.", "The formation energy is relative to fcc Cu, fcc Pt and trigonal Se.", "Our list of phases has no other structure of this formula, so none was compared."], "structure": {"cell": {"a": 11.497, "b": 3.726, "c": 6.422, "beta": 122.63}, "sites": [["Cu", "2a", 0, 0, 0], ["Pt", "2d", 0, 0.5, 0.5], ["Se", "4i", 0.1259, 0, 0.444], ["Se", "4i", 0.357, 0, 0.0371]], "relaxed_in": "r²SCAN+rVV10", "before_relaxation": {"source": "a calculated one from the Alexandria database", "space_group": "C2/m", "cell": {"a": 11.601, "b": 3.777, "c": 6.53, "beta": 122.82}, "sites": [["Cu", "2a", 0, 0, 0], ["Pt", "2d", 0, 0.5, 0.5], ["Se", "4i", 0.1251, 0, 0.4429], ["Se", "4i", 0.3569, 0, 0.0395]]}}, "values": {"formation_energy_eV_per_atom": -0.232, "energy_above_hull_meV_per_atom": 63, "cohesive_energy_eV_per_atom": 3.74, "band_gap_eV": 0.0, "states_at_fermi_level_per_eV_per_atom": 0.42, "unenhanced_sommerfeld_coefficient_mJ_per_K2_per_mol_of_atoms": 0.99, "density_g_per_cm3": 8.24, "volume_Å3_per_atom": 19.31, "magnetic_order": "none", "formation_energy_with_spin_orbit_eV_per_atom": -0.228, "band_gap_with_spin_orbit_eV": 0.0, "states_at_fermi_level_with_spin_orbit_per_eV_per_atom": 0.42, "dimensions_of_bonding": 2, "is_polar": false, "nearest_neighbours_Å": {"Cu–Se": 2.4, "Pt–Se": 2.5}, "neighbours": {"Cu": "6 Se (2 at 2.40 and 4 at 2.58 Å) [CuSe₆ octahedron, angles 84 to 96°]", "Pt": "6 Se at 2.50 Å [PtSe₆ octahedron, angles 84 to 96°]", "Se1": "1 Cu at 2.40 Å and 2 Pt at 2.50 Å", "Se2": "1 Pt at 2.50 Å, 2 Cu at 2.58 Å and 2 Se at 2.91 Å"}, "shortest_distances_of_other_pairs_Å": {"Cu–Pt": 3.71, "Cu–Cu": 3.73, "Pt–Pt": 3.73}, "lowest_mixture_of_other_formulas": [{"formula": "CuSe2", "space_group": "Pnnm", "share_of_atoms": 0.5, "formation_energy_eV_per_atom": -0.147, "structure_is_from": "the Materials Project"}, {"formula": "PtSe2", "space_group": "P-3m1", "share_of_atoms": 0.5, "formation_energy_eV_per_atom": -0.443, "structure_is_from": "the Materials Project"}], "energy_above_that_mixture_meV_per_atom": 63}, "notes_on_the_results": {"notes": ["Through its 6 Se, Cu shares edges with 2 Cu and 4 Pt. Through its 6 Se, Pt shares edges with 4 Cu and 2 Pt.", "The strongest bonds, judged by their lengths, form layers, and the shortest contact between those is Se–Se at 2.91 Å.", "No lower state came from starting with parallel or opposed spins."]}, "run_times": {"relaxation_and_ground_state": ["The learned potential PET-MAD, first guess at the structure, which DFT may not use (6 atoms): 14 s on 4 vCPUs (AMD EPYC).", "r²SCAN+rVV10 single point, 4 runs (6 atoms): from 10 s (288 k-points, light settings) to 13 s (360 k-points, light settings) on 4 vCPUs (Intel Xeon), summing to 45 s.", "r²SCAN+rVV10 single point, 7 runs (spin-polarised, light settings): from 4 s (6 atoms, 288 k-points) to 15 s (12 atoms, 144 k-points) on 16 vCPUs, summing to 73 s.", "r²SCAN+rVV10 relaxation, 2 runs (6 atoms): 8 s (300 k-points, 7 steps) and 17 s (864 k-points, 6 steps) on 16 vCPUs (AMD EPYC).", "r²SCAN+rVV10 single point with band energies (6 atoms, 384 k-points, bands at 502 k-points): 29 s on 16 vCPUs (Intel Xeon).", "r²SCAN+rVV10 single point with density of states (6 atoms, 192 k-points, 1,536-point k-mesh for the density of states): 7 s on 16 vCPUs (AMD EPYC).", "r²SCAN+rVV10+SOC single point with density of states (6 atoms, 192 k-points, 1,536-point k-mesh for the density of states): 28 s on 16 vCPUs (AMD EPYC).", "Together these used 47 vCPU-minutes."]}}